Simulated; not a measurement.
{"formula": "KHS4", "space_group": "P-1", "property": "effective masses", "method": {"name": "r²SCAN+rVV10 without spin–orbit coupling or phonons, as the bare bands' conductivity masses, averaged over each edge's carriers at 300 K", "program": "The DFT code and BoltzTraP2 26.3.1", "known_error": "We have no test on bands as narrow as its holes', whose masses depend strongly on the functional, and whose real carriers often hop as small polarons, while in our tests the electrons' masses of 12 semiconductors were 8% off HSE06's."}, "notes": ["A carrier's mass is the harmonic mean over directions.", "The distance to the next band is the least at one k-point, among the states within 0.1 eV of the edge.", "Coordinates of k are in the reciprocal axes of the conventional cell.", "The remaining notes are on the crystal's structure and ground state.", "The gap in r²SCAN+rVV10 is typically 20 to 30% too narrow, by our tests."], "values": {"electron_mass_mₑ": 0.8, "electron_masses_by_direction_mₑ": {"along a": 0.28, "at 15° from c": 9.2, "at 13° from the normal to the ac plane": 18}, "electron_density_of_states_mass_mₑ": 2.3, "effective_density_of_conduction_states_at_300_K_per_cm3": 8.7e+19, "conduction_bottom_at": "zone-boundary point k = (0.5, 0, 0)", "distance_to_the_next_conduction_band_eV": 0.54, "hole_mass_mₑ": 6.0, "hole_masses_by_direction_mₑ": {"at 21° from the normal to the bc plane": 3.0, "at 15° from [01−1]": 11, "at 21° from b": 13}, "hole_density_of_states_mass_mₑ": 9.8, "effective_density_of_valence_states_at_300_K_per_cm3": 7.7e+20, "valence_top_at": "Γ", "distance_to_the_next_valence_band_eV": 0.31}, "structure": {"cell": {"a": 5.861, "b": 6.268, "c": 8.837, "alpha": 76.08, "beta": 83.92, "gamma": 73.67}, "sites": [["K", "2i", 0.0418, 0.1757, 0.1704], ["H", "2i", 0.2283, 0.1608, 0.5775], ["S", "2i", 0.0492, 0.3152, 0.7881], ["S", "2i", 0.3088, 0.602, 0.2516], ["S", "2i", 0.3254, 0.9875, 0.5007], ["S", "2i", 0.4865, 0.3879, 0.115]], "relaxed_in": "r²SCAN+rVV10", "starting_structure": "a calculated one from the Alexandria database"}, "ground_state": {"method": "r²SCAN+rVV10", "program": "dft", "energy_above_hull_meV_per_atom": 82, "magnetic_order": "none"}, "run_times": {"this_property": ["r²SCAN+rVV10 single point with band energies, 5 runs (12 atoms, 36 k-points): from 6 s (bands at 272 k-points) to 17 s (bands at 320 k-points) on 16 vCPUs, summing to 50 s.", "BoltzTraP2, band interpolation and Boltzmann transport (12 atoms, 3 bands, 590 irreducible k-points): 9 s on 4 vCPUs (Intel Xeon).", "Together these used 14 vCPU-minutes."]}}